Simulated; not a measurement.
{"material": "Er₃Si₅ on 6H-SiC(000-1)", "family": "contacts to silicon carbide", "design": {"semiconductor": "6H-SiC", "face": "(000-1)", "contact": "Er3Si5"}, "name": "Er₃Si₅ on 6H-SiC(000-1)", "semiconductor": "6H-SiC", "semiconductor_face": "(000-1)", "contact": "Er3Si5", "contact_structure": "AlB₂ type with ordered vacancies", "contact_space_group": "P-62m", "spin": "none, so any magnetic order is left out", "terminating_element": null, "segregated_element": null, "method": "Periodic cells of alternating semiconductor and contact, each with two interfaces and its own orientation of the contact, which takes the strain. The learned potential PET-MAD chose each cell's endings and arrangement. Our DFT code then relaxed all but the semiconductor's middle in r²SCAN (PAW, 480 eV). A barrier joins r²SCAN's Fermi level to the bulk's HSE06 band edges through the electrostatic potential in that middle, with spin–orbit coupling in the valence edge. It is the named face's, and the interface energy is the mean of that face's and the opposite one's. The interface energy is against the bulk semiconductor and the strained contact, whose strain energy is the learned potential's, at the chemical potentials given, and against the pure element for any added atoms. A relaxation has settled once its forces are under 0.12 eV/Å and the next step promises under 0.03 eV, or once they are under 0.35 eV/Å and two steps have gained under 0.03 eV.", "check_against_measurements": {"summary": "This method failed its comparison with measurements on such contacts. Against 8 published barriers of cleanly laid or reacted contacts on bare 6H-SiC, it was 0.39 eV off (root mean square), and 0.18 eV too high on average. Seven more, on oxygen-covered 3C-SiC, were 0.71 eV too low. Over all 15, the difference between two contacts was 0.51 eV off, which is worse than the 0.41 eV of predicting none, and had the right sign in only 12 of 23 pairs that differ by 0.2 eV or more. Most compounds, and interface energies, are unchecked. The calculated gaps are 0.11 to 0.14 eV under the measured ones in Hara's thesis (Kyoto University). So these values are this method's, and aren't known to be a real contact's.", "properties": {}}, "known_limit": "Where our DFT code holds a lanthanide's 4f shell in the core, it uses pslibrary's PAW files with an added f projector. That projector was set by agreement with VASP, so a repeat in VASP isn't wholly independent.", "notes": ["with one cell, the barrier is that of the arrangement found, and another search could give a different one", "on this polar face the barrier is rough, as the potential's slope in the semiconductor's middle is followed in a straight line to the face", "the 4f electrons of Er are held in the core, as for a trivalent atom", "every interface is clean and at 0 K; the search lets the outer 3 to 4 Å of each crystal mix, which for a reactive metal can take up most or all of the contact, as that may be only 11 Å thick", "the search is short and can miss the lowest arrangement, and the barriers have no image lowering or band bending", "the k-mesh is shifted to leave out the zone's centre, so states at a band's very edge aren't sampled; a negative barrier means that the Fermi level lies in the band, and its size is rough", "VASP supplied the band edges' small steps from the k-mesh to the true extrema, and the spin–orbit shift", "the learned potential was given Y in place of Er", "the search could add or remove outer atoms, so the element that meets the contact needn't be the one that usually ends this face"], "electron_barrier_eV": 1.75, "hole_barrier_eV": 1.16, "hse06_band_gap_eV": 2.91, "interface_energy_J_per_m2": 1.22, "values_are": "means over the cells", "cells_without_a_result": 0, "barrier_standard_error_eV": 0.27, "barrier_standard_error_is": "from the 0.27 eV by which such a contact's cells usually scatter", "chemical_potentials_against_the_elements_eV": {"Si": -0.36, "C": -0.36, "Er": -1.27}, "cells": [{"contact_face": "(0001)", "contact_strains_percent": [-5.7, -5.7], "area_angstrom2": 32.8, "formula": "C36Er12Si54", "electron_barrier_eV": 1.75, "hole_barrier_eV": 1.16, "interface_energy_J_per_m2": 1.22, "rough_electron_barrier_at_the_opposite_face_eV": 1.49, "k_mesh": [6, 6, 1], "largest_force_eV_per_angstrom": 0.118, "relaxation_settled": true, "thickest_mixed_layer_angstrom": 0.0, "contact_atoms": 30, "contact_atoms_over_3.6_angstrom_from_the_semiconductors": 23, "structure_from_the_learned_potential": {"lattice_angstrom": [[6.153, 0.0, 0.0], [3.077, 5.329, 0.0], [-4.025, -1.631, 40.397]], "species": ["Er", "Er", "Er", "Si", "Si", "Si", "Si", "Si", "Si", "Si", "C", "C", "C", "C", "Si", "Si", "Si", "Si", "C", "C", "C", "C", "Si", "Si", "Si", "Si", "C", "C", "C", "C", "Si", "Si", "Si", "Si", "C", "C", "C", "C", "Si", "Si", "Si", "Si", "C", "C", "C", "C", "Si", "Si", "Si", "Si", "C", "C", "C", "C", "Si", "Si", "Si", "Si", "C", "C", "C", "C", "Si", "Si", "Si", "Si", "C", "C", "C", "C", "Si", "Si", "Si", "Si", "C", "C", "C", "C", "Er", "Er", "Er", "Si", "Si", "Si", "Si", "Si", "Er", "Er", "Er", "Si", "Si", "Si", "Si", "Si", "Er", "Er", "Er", "Si", "Si", "Si", "Si", "Si"], "cartesian_positions_angstrom": [[1.616, 0.813, -15.084], [4.563, 2.668, -14.888], [7.702, 4.455, -13.667], [6.389, 1.653, -12.733], [4.605, 4.668, -12.705], [2.841, 1.673, -12.706], [7.693, 4.446, -10.507], [6.162, 1.776, -10.375], [4.615, 4.449, -10.363], [3.068, 1.778, -10.363], [6.16, 3.557, -9.776], [4.616, 0.889, -9.776], [3.07, 3.56, -9.771], [1.537, 0.891, -9.725], [6.158, 3.556, -7.878], [4.616, 0.887, -7.878], [3.072, 3.557, -7.876], [1.538, 0.89, -7.847], [4.616, 2.667, -7.257], [6.157, 5.329, -7.246], [9.227, 5.33, -7.244], [7.692, 2.669, -7.244], [-0.001, 0.0, -5.35], [1.539, 2.667, -5.35], [6.156, 5.329, -5.351], [4.616, 2.666, -5.357], [4.616, 0.89, -4.719], [6.153, 3.553, -4.719], [1.539, 0.889, -4.72], [3.077, 3.553, -4.719], [4.615, 0.888, -2.831], [6.153, 3.553, -2.831], [1.538, 0.888, -2.831], [3.077, 3.553, -2.831], [3.077, 1.776, -2.204], [4.615, 4.441, -2.204], [6.153, 1.776, -2.204], [7.692, 4.441, -2.204], [3.077, 1.776, -0.317], [4.615, 4.441, -0.317], [6.153, 1.776, -0.317], [7.692, 4.441, -0.317], [0.0, 0.0, 0.307], [1.538, 2.664, 0.307], [6.153, 5.329, 0.307], [4.615, 2.664, 0.307], [0.0, 0.0, 2.2], [1.538, 2.664, 2.2], [6.153, 5.329, 2.2], [4.615, 2.664, 2.2], [3.077, 1.776, 2.831], [4.615, 4.441, 2.831], [6.153, 1.776, 2.831], [7.692, 4.441, 2.831], [3.076, 1.775, 4.72], [4.615, 4.439, 4.72], [6.154, 1.774, 4.72], [7.691, 4.438, 4.72], [4.614, 0.886, 5.342], [6.152, 3.55, 5.348], [1.539, 0.885, 5.348], [3.076, 3.552, 5.348], [4.615, 0.885, 7.228], [6.155, 3.546, 7.239], [1.54, 0.888, 7.239], [3.072, 3.549, 7.239], [1.538, 2.661, 7.852], [4.609, 2.654, 7.858], [3.086, -0.005, 7.857], [6.15, 0.005, 7.858], [4.629, 2.666, 9.754], [3.065, 0.005, 9.753], [3.074, 5.309, 9.754], [1.539, 2.66, 9.757], [1.562, 0.887, 10.374], [3.061, 3.567, 10.375], [6.144, 3.524, 10.377], [4.616, 0.884, 10.5], [6.884, 4.465, 12.44], [6.542, 1.065, 12.44], [3.508, 2.469, 12.444], [5.388, 3.115, 14.567], [2.312, 0.445, 14.566], [3.091, 4.442, 14.566], [1.543, 2.667, 14.593], [4.624, 0.888, 14.638], [3.541, 2.575, 16.768], [6.622, 0.984, 16.769], [6.779, 4.44, 16.769], [4.622, 0.89, 18.949], [1.548, 2.665, 18.951], [5.396, 3.103, 18.958], [3.081, 4.442, 18.955], [2.318, 0.447, 18.951], [3.545, 2.582, 21.146], [6.614, 0.989, 21.122], [6.79, 4.442, 21.142], [4.611, 0.913, 23.314], [1.554, 2.642, 23.328], [5.345, 3.088, 23.419], [3.068, 4.41, 23.441], [2.274, 0.414, 23.258]]}, "structure_relaxed_in_r2scan": {"lattice_angstrom": [[6.153, 0.0, 0.0], [3.077, 5.329, 0.0], [-4.045, -1.639, 40.154]], "species": ["Er", "Er", "Er", "Si", "Si", "Si", "Si", "Si", "Si", "Si", "C", "C", "C", "C", "Si", "Si", "Si", "Si", "C", "C", "C", "C", "Si", "Si", "Si", "Si", "C", "C", "C", "C", "Si", "Si", "Si", "Si", "C", "C", "C", "C", "Si", "Si", "Si", "Si", "C", "C", "C", "C", "Si", "Si", "Si", "Si", "C", "C", "C", "C", "Si", "Si", "Si", "Si", "C", "C", "C", "C", "Si", "Si", "Si", "Si", "C", "C", "C", "C", "Si", "Si", "Si", "Si", "C", "C", "C", "C", "Er", "Er", "Er", "Si", "Si", "Si", "Si", "Si", "Er", "Er", "Er", "Si", "Si", "Si", "Si", "Si", "Er", "Er", "Er", "Si", "Si", "Si", "Si", "Si"], "cartesian_positions_angstrom": [[1.649, 0.805, -15.034], [4.546, 2.685, -14.844], [7.724, 4.456, -13.667], [6.384, 1.652, -12.734], [4.612, 4.707, -12.689], [2.798, 1.648, -12.685], [7.695, 4.442, -10.561], [6.157, 1.773, -10.361], [4.616, 4.445, -10.342], [3.069, 1.773, -10.34], [6.165, 3.556, -9.787], [4.615, 0.879, -9.787], [3.067, 3.558, -9.78], [1.534, 0.888, -9.715], [6.159, 3.555, -7.887], [4.616, 0.883, -7.886], [3.071, 3.556, -7.883], [1.536, 0.888, -7.84], [4.615, 2.665, -7.259], [6.157, 5.327, -7.249], [9.225, 5.327, -7.245], [7.692, 2.669, -7.246], [-0.003, -0.001, -5.35], [1.538, 2.668, -5.351], [6.156, 5.328, -5.352], [4.615, 2.665, -5.359], [4.614, 0.89, -4.722], [6.152, 3.553, -4.721], [1.538, 0.889, -4.724], [3.078, 3.552, -4.721], [4.615, 0.888, -2.831], [6.153, 3.553, -2.831], [1.538, 0.888, -2.831], [3.077, 3.553, -2.831], [3.077, 1.776, -2.204], [4.615, 4.441, -2.204], [6.153, 1.776, -2.204], [7.692, 4.441, -2.204], [3.077, 1.776, -0.317], [4.615, 4.441, -0.317], [6.153, 1.776, -0.317], [7.692, 4.441, -0.317], [0.0, 0.0, 0.307], [1.538, 2.664, 0.307], [6.153, 5.329, 0.307], [4.615, 2.664, 0.307], [0.0, 0.0, 2.2], [1.538, 2.664, 2.2], [6.153, 5.329, 2.2], [4.615, 2.664, 2.2], [3.077, 1.776, 2.831], [4.615, 4.441, 2.831], [6.153, 1.776, 2.831], [7.692, 4.441, 2.831], [3.076, 1.777, 4.727], [4.615, 4.44, 4.726], [6.154, 1.776, 4.727], [7.69, 4.44, 4.727], [4.615, 0.888, 5.356], [6.15, 3.551, 5.359], [1.54, 0.885, 5.358], [3.078, 3.555, 5.358], [4.615, 0.888, 7.25], [6.155, 3.547, 7.254], [1.541, 0.891, 7.254], [3.071, 3.554, 7.254], [1.538, 2.664, 7.866], [4.606, 2.658, 7.883], [3.086, -0.005, 7.883], [6.152, 0.01, 7.884], [4.623, 2.676, 9.786], [3.062, 0.0, 9.786], [3.085, 5.316, 9.788], [1.539, 2.663, 9.774], [1.572, 0.897, 10.413], [3.051, 3.576, 10.414], [6.147, 3.519, 10.412], [4.616, 0.888, 10.534], [6.98, 4.456, 12.406], [6.505, 1.152, 12.416], [3.458, 2.392, 12.413], [5.377, 3.127, 14.525], [2.312, 0.424, 14.531], [3.104, 4.438, 14.53], [1.538, 2.673, 14.553], [4.623, 0.894, 14.608], [3.517, 2.538, 16.72], [6.597, 1.027, 16.714], [6.825, 4.442, 16.719], [4.621, 0.896, 18.883], [1.54, 2.667, 18.881], [5.392, 3.114, 18.882], [3.086, 4.44, 18.887], [2.316, 0.438, 18.877], [3.52, 2.539, 21.022], [6.585, 1.027, 21.046], [6.83, 4.44, 21.048], [4.607, 0.923, 23.207], [1.559, 2.648, 23.209], [5.333, 3.099, 23.259], [3.105, 4.378, 23.294], [2.287, 0.415, 23.113]]}}], "notes_on_the_results": {"notes": ["the chemical potentials given are in the middle of the range that the two crystals allow; the search could add or remove atoms at those, as if from a reservoir, and the interface energy includes what that gained; had the two crystals been their only source, with pure elements left over, the same cells would give about 1.4 J/m², or less if those elements reacted in turn"]}, "run_times": ["structure search with the learned potential PET-MAD (102 atoms): 596 s on 16 vCPUs (AMD EPYC).", "r²SCAN relaxation in our DFT code (102 atoms): 111 s on 16 vCPUs (Intel Xeon).", "r²SCAN single point in our DFT code (102 atoms): 194 s on 16 vCPUs (AMD EPYC)."]}